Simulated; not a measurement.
{"step": "AlHF* → AlH* + F*", "face": "NiAl(110)", "about": "Part of a network of reactions for the thermal atomic layer deposition of NiAl on itself. The slab was cut from the crystal at rev-vdW-DF2's lattice (a = 2.881 Å), and is 6.2 Å thick, with its lowest 50% of atoms held and Al and Ni outermost. In rev-vdW-DF2 it had the lowest surface energy of 8 endings of 5 low-index faces that aren't polar, each in its smallest cell, at chemical potentials midway between those of the film's equilibria with its two neighbouring solids. In rev-vdW-DF2's tests of this slab with Cl, CO and an adatom, a finer k-mesh than the energies' moved an energy of adsorption by up to 0.02 eV (1.2%), a wider cell (where the site was the same) by 0.01 eV (1.1%), and more held layers by 0.04 eV (2.9%), where the percentages are of those energies' mean size.", "method": "Plane-wave PAW DFT in our DFT code. rev-vdW-DF2 made the structures and vibrations, from starts that learned potentials proposed, and r²SCAN+rVV10, optB88-vdW and RPBE are single points on those structures. optB88-vdW is close kin to rev-vdW-DF2, so their agreement shows little, and RPBE has no dispersion, so it binds large fragments too weakly. A star marks what is adsorbed. Each fragment is alone in its cell on a clean face, where a film that grows is crowded and rough. Energies are electronic, with no zero-point energy unless they say so. The slab is Al32Ni32, with its lowest 32 atoms held, in a cell of 0.94 nm² by 22.5 Å, with a dipole correction. Its k-mesh is 2×2 shifted for structures and 3×3 for energies, which are extrapolated from a Gaussian smearing of 0.2 eV. Each energy had a search for lower electronic states. rev-vdW-DF2's also tested for a magnet, and the other methods have spin only where it found one. Wavenumbers are with the slab held still, so by the reduced mass the stretch of a bond to one of its atoms is too low, by up to about half where that atom is much the lighter. Reactants and products are each at their lowest found, and apart, from runs that aren't among those timed here. Atoms count as bonded within 1.22 times the sum of their covalent radii plus 0.1 Å, and hollows of different stacking aren't told apart.", "search": "The learned potential PET-MAD began 18 scans and 40 guesses with the bonds half made, and refined the lowest, which it also tried at 24 other places. Another learned potential climbed from 32 copies of the lowest tops. DFT tried 3 of the lowest paths, and a lower one may exist. Moves between sites and conformers are taken to be faster than the step. One calculator jumped between all these structures, which is the likely cause of any warning on its trajectory's energy.", "known_errors": ["Against 15 barriers of small molecules on Ru, Rh, Ir and NiAl, derived from measurements (three are those of functionals that match molecular beams, one of them RPBE), the mean absolute error was 0.41 eV (46% of the mean size) in rev-vdW-DF2, 0.50 (55%) in r²SCAN+rVV10, 0.35 (39%) in optB88-vdW and 0.16 (18%) in RPBE. On average rev-vdW-DF2 put the 7 from the gas 0.56 eV (77%) too low, the 5 splittings on the surface 0.29 eV (31%) too low and the 3 recombinations 0.28 eV (22%) too high. In rev-vdW-DF2, 29 differences between them of over 0.2 eV (0.87 on average) were 58% off, and 86% had the right sign. So rev-vdW-DF2 missed our pass mark (0.2 eV and 25%, with differences under 50% off and 85% right in sign). RPBE met it. Trends between faces are barely tested. No measured case had a halogen, a precursor or a large ligand, or was on Mo or a silicide.", "In all 26 whole reactions that were checked against tabulated enthalpies (of metal halides, carbonyls and RuO₄), all four methods put the way from the gaseous precursor to the film too far uphill, by a mean 1.6 to 1.9 eV a molecule (47% to 57% of the mean size). Their spread doesn't show this error, and how it's shared among the steps is unknown.", "A random 162 steps were searched again on PET-MAD alone, about three times as hard and from another seed. In rev-vdW-DF2 its top was over 0.1 eV lower (about 14% of a typical barrier) in 24, and that much higher in 11. Only 10 of the lower ones were converged saddles that lead to the products, and those were at most 0.5 eV lower.", "As a test of the program alone, VASP made r²SCAN+rVV10 single points on the same structures for 1099 steps of smaller fragments without spin. Its barriers differed from our DFT code's by a mean 0.004 eV (0.6% of their mean size), and by at most 0.03."], "outcome": "The top is a saddle that was converged on DFT's forces, with a negative curvature along its mode. DFT relaxations from its two sides gave the structures before and after it. Those could stop at 0.05 eV/Å, so either may be a shelf and no true minimum.", "top_above_the_reactants_eV": {"rev-vdW-DF2": 0.78, "r²SCAN+rVV10": 0.99, "optB88-vdW": 0.68, "RPBE": 0.83, "range": "0.31 eV, 38% of their mean size (0.31 eV without RPBE)"}, "reaction_energy_eV": {"rev-vdW-DF2": 0.81, "r²SCAN+rVV10": 0.99, "optB88-vdW": 0.72, "RPBE": 0.84, "range": "0.27 eV, 32% of their mean size (0.27 eV without RPBE)", "signs": "agree"}, "rates": {"about": "By transition-state theory, at kT/h over the highest in free energy of the top and the two sides, with no tunnelling, diffusion or count of equivalent paths. Where two fragments meet, a constant is per site, and is to be multiplied by both coverages. The adsorbate's atoms vibrate harmonically on a rigid slab, with imaginary modes and those under 50 cm⁻¹ raised to that, which understates the entropy of what is loosely bound.", "°C": [200, 300, 400], "forward": {"rev-vdW-DF2_zero_point_change_to_the_top_eV": -0.03, "rev-vdW-DF2_prefactor_over_the_top_at_300_°C_per_s": "3.6e+12", "log10_rate_constant_per_s": {"rev-vdW-DF2": [4.5, 5.9, 6.9], "r²SCAN+rVV10": [2.3, 4.1, 5.4], "optB88-vdW": [5.5, 6.8, 7.7], "RPBE": [3.9, 5.5, 6.6], "range": [3.2, 2.7, 2.3], "range_without_RPBE": [3.2, 2.7, 2.3]}}, "backward": {"rev-vdW-DF2_zero_point_change_to_the_top_eV": -0.01, "rev-vdW-DF2_prefactor_over_the_top_at_300_°C_per_s": "2.2e+12", "log10_rate_constant_per_s": {"rev-vdW-DF2": [12.7, 12.7, 12.6], "r²SCAN+rVV10": [12.4, 12.4, 12.4], "optB88-vdW": [12.8, 12.7, 12.7], "RPBE": [12.5, 12.5, 12.5], "range": [0.4, 0.3, 0.3], "range_without_RPBE": [0.4, 0.3, 0.3]}}}, "in_rev-vdW-DF2": {"apart": {"AlHF*": "Al to 2 Al and 2 Ni; H to 1 Ni", "AlH*": "Al to 2 Al and 2 Ni", "F*": "F to 1 Al"}, "along_the_path": {"before": {"eV_against_the_top_on_the_structures_mesh": -0.75, "parting_Al1–F2_Å": 1.82, "bonded": "Al to 2 Al and 2 Ni; F to 1 Al"}, "top": {"eV_against_the_top_on_the_structures_mesh": 0.0, "parting_Al1–F2_Å": 2.87, "bonded": "Al to 2 Al and 2 Ni; F to 1 Al"}, "after": {"eV_against_the_top_on_the_structures_mesh": -0.01, "parting_Al1–F2_Å": 3.45, "bonded": "Al to 2 Al and 2 Ni; F to 1 Al"}}, "at_the_top": {"bonds_to_the_slab_Å": {"Al1–Ni(s)": [2.32, 2.48], "Al1–Al(s)": [2.79, 2.89], "F2–Al(s)": [1.73]}, "own_bonds_Å": {"Al1–H3": 1.58}, "bader_charge_e": -0.03, "bader_charges_e": {"Al1": 1.54, "F2": -0.9, "H3": -0.67}, "work_function_eV": {"clean": 4.89, "with_it": 5.21}, "d_band_centre_of_the_bonded_atoms_when_clean_eV": -1.53, "largest_move_of_a_slab_atom_Å": 0.36, "wavenumbers_cm-1": "41i 95 107 137 299 371 429 515 1896", "structure_Å": "Al1 0.00 0.00 1.80; F2 -2.74 -0.81 2.04; H3 0.11 0.00 3.38; Al(s) 1.96 -1.06 -0.04; Al(s) -1.50 1.42 -0.08; Ni(s) -0.54 -1.01 -0.21; Ni(s) 1.00 1.28 -0.08; Al(s) -3.07 -1.00 0.35"}}, "notes": ["In rev-vdW-DF2, optB88-vdW the top lies below the reactants or the products, so the barrier is only the rise to the higher of those."], "run_times": ["a search for a fragment's poses with the learned potential PET-MAD (67 atoms): 125 s on 16 vCPUs (AMD EPYC).", "a search for a step's saddles with the learned potential PET-MAD (67 atoms): 1,039 s on 16 vCPUs (AMD EPYC).", "rev-vdW-DF2 search for a saddle and its ends in our DFT code, with the learned potential PET-MAD choosing the steps, 2 runs (67 atoms): 367 to 897 s each on 16 vCPUs (AMD EPYC).", "rev-vdW-DF2 relaxation of a slab in our DFT code (64 atoms): 23 s on 16 vCPUs (AMD EPYC).", "rev-vdW-DF2 single point on a slab in our DFT code, with a search for lower electronic states, 3 runs (64 to 67 atoms): 11 to 193 s each on 16 vCPUs (AMD EPYC).", "r²SCAN+rVV10 single point on a slab in our DFT code, with a search for lower electronic states, 2 runs (64 to 67 atoms): 71 to 126 s each on 16 vCPUs (AMD EPYC).", "optB88-vdW single point on a slab in our DFT code, with a search for lower electronic states, 2 runs (64 to 67 atoms): 18 to 40 s each on 16 vCPUs (AMD EPYC).", "RPBE single point on a slab in our DFT code, with a search for lower electronic states, 2 runs (64 to 67 atoms): 17 to 30 s each on 16 vCPUs (AMD EPYC).", "searches for saddles and their ends with a learned potential, and not DFT (67 atoms): 24 s on one shared H100.", "rev-vdW-DF2 force constants of an adsorbate by finite differences in our DFT code (67 atoms): 189 s on 16 vCPUs (AMD EPYC)."]}